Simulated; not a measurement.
{"formula": "Sc6Sn2P", "space_group": "P-62m", "property": "magnetic ground state among collinear orders", "method": {"name": "r²SCAN", "program": "dft", "known_error": "On metals with no moment on V to Ni or in an f shell in our tests, it told rightly whether a magnet has a net moment or is an antiferromagnet in 4 of 7, gave moments to 7 of 18 that have no magnetic order, and made weak magnets' moments several times too large. Its competing phases and elements may have used any of our builds. Put on one zero, their energies agreed within 0.13 meV per atom in nine of ten, but about one magnetic run in fifty ended in another state."}, "notes": ["The moments are spins alone, and a site's is that within a sphere whose radius is about 0.4 of its atom's shortest bond.", "A label such as Sc1 counts that element's sites, in the structure's order.", "The values with spin–orbit coupling rest on a further run, with no atom moved and the spins started along c. All the others leave it out.", "r²SCAN can give a metal moments that are too large, or that the real one lacks, and can choose the wrong order."], "caution": "Some of these results are doubtful; see the notes after them.", "values": {"magnetic_order": "ferromagnetic", "kind_of_order_is_decided_in_this_method": true, "net_moment_μB_per_formula_unit": 4.12, "magnetisation_T": 0.24, "site_moments_μB": {"Sc1": 0.37, "Sc2": 0.37}, "spin_polarisation_at_fermi_level_percent": -33, "with_spin_orbit": {"sizes_of_spin_moments_μB": {"Sc": 0.36}, "net_spin_moment_μB_per_formula_unit": 4.03}, "without_it_on_the_same_k_points": {"sizes_of_spin_moments_μB": {"Sc": 0.36}, "net_spin_moment_μB_per_formula_unit": 4.03}, "list_of_orders": [{"order": "parallel spins", "energy_meV_per_magnetic_atom": 0}, {"order": "spins opposed in 2/3 of the Sc1–Sc2 pairs at 3.37 Å, none of the Sc1–Sc1 pairs at 3.86 Å and 2/3 of the Sc2–Sc2 pairs at 4.08 Å", "energy_meV_per_magnetic_atom": 6.0}, {"order": "spins opposed in none of the Sc1–Sc2 pairs at 3.37 Å, none of the Sc1–Sc1 pairs at 3.86 Å and 1/3 of the Sc2–Sc2 pairs at 4.08 Å (0.4 μB on only 2/3 of the Sc)", "energy_meV_per_magnetic_atom": 9.1}]}, "structure": {"cell": {"a": 7.666, "c": 3.861}, "sites": [["Sc", "3f", 0.2444, 0, 0], ["Sc", "3g", 0.6054, 0, 0.5], ["Sn", "2c", "1/3", "2/3", 0], ["P", "1b", 0, 0, 0.5]], "relaxed_in": "r²SCAN", "starting_structure": "a calculated one from the Alexandria database"}, "ground_state": {"method": "r²SCAN", "program": "dft", "energy_above_hull_meV_per_atom": 32}, "notes_on_the_results": {"notes": ["By their coarse meshes of k-points, the list's energies can be several meV off.", "The polarisation is averaged over about 0.1 eV, and is negative since it favours the minority spin.", "This is the lowest state found from eight collinear starts. The list's distances and energies, per Sc, are from rougher runs with fewer k-points, on the structure relaxed from parallel spins. With the two compared states relaxed and with the full k-points, the best other state lies 5.6 meV per Sc higher. The list leaves out further states, from +12.4 up."]}}